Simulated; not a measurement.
{"formula": "Zr5Co2Rh", "space_group": "I4/mcm", "property": "relaxed structure and formation energy", "method": {"name": "r²SCAN", "program": "dft", "known_error": "On alloys and other crystals with few anions or none in our tests, it missed measured formation enthalpies by 0.05 eV per atom and volumes by 1.5% on average. Its competing phases and elements may have used any of our builds. Put on one zero, their energies agreed within 0.13 meV per atom in nine of ten, but about one magnetic run in fifty ended in another state."}, "notes": ["A learned potential took the relaxation's first steps, and DFT finished it. No distortion of lower symmetry was looked for, except any that an order of spins or orbitals brings, so the crystal may be unstable against one.", "The hull is built from a list of measured and predicted phases of these elements, in the same method. Most of those were relaxed by a learned potential and then loosely by DFT, which in a few left the potential's cell as it was.", "In our tests the cohesive energies of 22 transition metals missed by 0.4 eV per atom on average, and a compound carries its elements' errors in proportion.", "The states at the Fermi level are averaged over about 0.1 eV.", "A label such as Zr1 counts that element's sites, in the structure's order.", "The formation energy is relative to ω-Zr (lower in r²SCAN than its usual form), ferromagnetic fcc Co (lower in r²SCAN than its usual form) and fcc Rh.", "Our list of phases has no other structure of this formula, so none was compared.", "r²SCAN puts the magnetic metals Cr, Fe and Co too low in energy beside many of their compounds, so one that has been made can seem unstable, most of all where that element is among its competing phases. In our tests, the formation energies of CoSb, Co₂P, Zr₂Co, HfCo₂, FeGe, FeSi and Cr₃Si lay about 0.1 to 0.2 eV per atom above measured ones, but those of Pt's alloys with Cr or Fe (CrPt₃, FePt, FePt₃ and Fe₃Pt) lay about as far below."], "structure": {"cell": {"a": 6.628, "c": 13.371}, "sites": [["Zr", "4c", 0, 0, 0], ["Zr", "16l", 0.1676, 0.6676, 0.1448], ["Co", "8h", 0.3694, 0.8694, 0], ["Rh", "4a", 0, 0, 0.25]], "relaxed_in": "r²SCAN", "before_relaxation": {"source": "a calculated one from the Alexandria database", "space_group": "I4/mcm", "cell": {"a": 6.681, "c": 13.344}, "sites": [["Zr", "4c", 0, 0, 0], ["Zr", "16l", 0.1667, 0.6667, 0.1453], ["Co", "8h", 0.3692, 0.8692, 0], ["Rh", "4a", 0, 0, 0.25]]}}, "values": {"formation_energy_eV_per_atom": -0.307, "energy_above_hull_meV_per_atom": 73, "cohesive_energy_eV_per_atom": 5.73, "band_gap_eV": 0.0, "states_at_fermi_level_per_eV_per_atom": 1.0, "unenhanced_sommerfeld_coefficient_mJ_per_K2_per_mol_of_atoms": 2.35, "density_g_per_cm3": 7.65, "volume_Å3_per_atom": 18.36, "magnetic_order": "none", "dimensions_of_bonding": 3, "is_polar": false, "nearest_neighbours_Å": {"Co–Co": 2.45, "Zr–Co": 2.6, "Zr–Rh": 2.84}, "neighbours": {"Zr1": "4 Co at 2.60 Å, 8 Zr at 3.14 Å and 2 Rh at 3.34 Å", "Zr2": "3 Co (1 at 2.71 and 2 at 2.78 Å), 2 Rh at 2.84 Å and 10 Zr at 3.14 to 3.59 Å", "Co": "1 Co at 2.45 Å and 8 Zr (2 at 2.60, 2 at 2.71 and 4 at 2.78 Å)", "Rh": "10 Zr (8 at 2.84 and 2 at 3.34 Å)"}, "lowest_mixture_of_other_formulas": [{"formula": "ZrCo", "space_group": "Pm-3m", "share_of_atoms": 0.5, "formation_energy_eV_per_atom": -0.318, "structure_is_from": "the Materials Project"}, {"formula": "Zr7Rh3", "space_group": "P6_3mc", "share_of_atoms": 0.417, "formation_energy_eV_per_atom": -0.532, "structure_is_from": "Alexandria"}, {"formula": "Zr", "share_of_atoms": 0.083}], "energy_above_that_mixture_meV_per_atom": 73}, "notes_on_the_results": {"notes": ["No lower state came from starting with parallel or opposed spins."]}, "run_times": {"relaxation_and_ground_state": ["The learned potential PET-OMat, first guess at the structure, which DFT may not use (16 atoms): 8 s on 4 vCPUs (AMD EPYC).", "r²SCAN single point, 6 runs (16 atoms): from 20 s (128 k-points, light settings) to 55 s (147 k-points, spin-polarised, light settings) on 4 vCPUs (Intel Xeon), summing to 3.8 min.", "r²SCAN single point, 6 runs: from 19 s (16 atoms, 147 k-points, spin-polarised, light settings) to 2.0 min (32 atoms, 64 k-points, spin-polarised, light settings) on 16 vCPUs, summing to 4.7 min.", "r²SCAN relaxation (16 atoms, 147 k-points, 5 steps): 10 s on 16 vCPUs (AMD EPYC).", "r²SCAN single point with band energies (16 atoms, 147 k-points, bands at 90 k-points): 10 s on 16 vCPUs (AMD EPYC).", "Together these used 96 vCPU-minutes."]}}